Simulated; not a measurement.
{"formula": "YbIn3", "space_group": "Pm-3m", "property": "sound speeds, the Debye temperature, and rough estimates of the thermal conductivity", "method": {"name": "Christoffel's equation for sound, starting from the crystal as relaxed in r²SCAN+rVV10", "program": "dft", "run_in": "r²SCAN+rVV10", "by_quantity": ["Debye temperature, longitudinal speed of sound, transverse speed of sound: r²SCAN+rVV10, from the elastic constants"], "in_general": "The elastic constants, from strained cells in the ground state's own method, give the speeds and the Debye temperature. Cahill's model gives the conductivity of a glass, and Slack's formula a rough one for the crystal, with no scattering calculated and the anharmonicity guessed from Poisson's ratio. In our test on 51 measured crystals, with r²SCAN's elastic constants, Slack's was typically off by a factor of 2.6, either way. The ground state's own program gives the stresses. Our own scripts fit the elastic constants to them, and apply the published formulas."}, "values": {"longitudinal_sound_speed_of_a_polycrystal_in_km/s": 3.41, "shear_sound_speed_of_a_polycrystal_in_km/s": 2.01, "Debye_mean_of_the_sound_speeds_in_km/s": 2.22, "highest_sound_speed_in_any_direction_in_km/s": 3.5, "lowest_sound_speed_in_any_direction_in_km/s": 1.85, "acoustic_impedance_of_a_polycrystal_in_MRayl": 30.7, "Debye_temperature_from_the_elastic_constants_in_K": 230, "least_lattice_thermal_conductivity_at_300_K_by_Cahill's_model_in_W/(m_K)": 0.48, "lattice_thermal_conductivity_at_300_K_by_Slack's_formula_in_W/(m_K)": null}, "structure": {"cell": {"a": 4.571}, "sites": [["Yb", "1a", 0, 0, 0], ["In", "3c", 0, 0.5, 0.5]], "relaxed_in": "r²SCAN+rVV10", "starting_structure": "a measured one from the Crystallography Open Database"}, "notes_on_the_results": {"notes": ["Sound, from the elastic constants by the DFT code's r²SCAN+rVV10: in a polycrystal 3.41 km/s lengthwise and 2.01 in shear, from a bulk modulus of 56.1 GPa, a shear modulus of 36.4 GPa and a density of 9.00 g/cm³. Its acoustic impedance is 30.7 MRayl.", "The three waves' speeds in km/s are 3.28, 2.13 and 2.13 along a. Over all directions they range from 1.85 to 3.50.", "Debye temperature: 230 K, from a mean speed of 2.22 km/s, which is over the single crystal's directions and weights the slowest waves most.", "Cahill's model gives 0.48 W/(m K) at 300 K for the conductivity that its lattice would have as a glass, which is roughly the least that it could have.", "In r²SCAN+rVV10 it is a metal, whose electrons carry and scatter heat, so Slack's estimate is left out."]}, "run_times": {"this_calculation": ["r²SCAN+rVV10 relaxation in a fixed cell for the elastic constants, 2 runs (4 atoms, 16×16×16 k-mesh, 1 step): 18 to 34 s each on 16 vCPUs (AMD EPYC)."]}}